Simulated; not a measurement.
{"formula": "MgIn2SnAs4", "space_group": "I-42m", "property": "point defect", "of": {"defect": "Al on Sn's site"}, "method": {"name": "HSE06 supercell at one k-point, with the atoms held where r²SCAN+rVV10 left them after a search in PBEsol, and corrected for its size", "program": "VASP 6.6.1, with our DFT code for the band gap and the permittivities, and pydefect 0.10.1 for the correction", "known_error": "Only two deep acceptors' levels were checked, which were 0.06 and 0.13 eV deeper than measured."}, "notes": ["Charges from +1 to −1 were calculated, in a supercell of 48 atoms whose images lie 11.3 Å apart. There, at one mean-value k-point, away from Γ, VASP relaxed eight defect structures with PBEsol, and then, with r²SCAN+rVV10, the best at each charge that the defect held. A relaxation stops, often at its first step in the second functional, once it is predicted to gain under 4 meV more in the first or 8 meV in the second, and that gain is counted. One that runs out of steps may have up to 50 meV left. The size correction (after Kumagai and Oba) uses a static permittivity of 13.5 to 13.7 by axis.", "Only the nearest neighbours are listed, so longer bonds may be left out.", "A shallow level's depth isn't the hybrid's own, since the model takes its mass and permittivity from the study in r²SCAN."], "caution": "Some of these results are doubtful; see the notes after them.", "values": {"host_band_gap_eV": 0.92, "stable_charges": [0, -1], "transition_levels": [{"charges": "0/-1", "above_valence_band_eV": 0.03, "below_conduction_band_eV": 0.89, "kind": "shallow acceptor"}]}, "structure": {"cell": {"a": 6.075, "c": 12.02}, "sites": [["Mg", "2a", 0, 0, 0], ["In", "4d", 0, 0.5, 0.25], ["Sn", "2b", 0, 0, 0.5], ["As", "8i", 0.2493, 0.2493, 0.1229]], "relaxed_in": "r²SCAN+rVV10", "starting_structure": "a calculated one, made by putting other elements into a structure from the Materials Project or the Crystallography Open Database and relaxing it with the learned potential PET-OMat"}, "ground_state": {"method": "r²SCAN+rVV10", "program": "our DFT code", "energy_above_hull_meV_per_atom": 0, "magnetic_order": "none"}, "notes_on_the_results": {"notes": ["VASP then ran HSE06 on two of the defect's structures and on the perfect cell, with the atoms held. Those are the states that were stable in r²SCAN or might become so, and the hybrid hasn't tested any other charge. The valence-band top is the perfect cell's highest level, moved by r²SCAN's step from its k-point to the true top, and the gap of 0.9 eV is HSE06's by our DFT code. These values leave out spin–orbit coupling, which narrows the ground state's gap by 0.10 eV.", "As the Fermi level rises through the gap, the defect's charge goes from 0 to −1. (0/−1) is shallow: no deeper state of its hole was found, and a hydrogen-like model with a calculated band mass of 0.39 free-electron masses binds it by roughly 0.029 eV. No positive state was found to be stable in the gap.", "Counting from the valence-band top, the study from r²SCAN+rVV10's energies, in the same gap, has (0/−1) shallow, about 0.029 eV from the valence-band top by a hydrogen-like model.", "At a charge of −1, it has 4 As at 2.46 Å, where Sn had 4 As at 2.61 Å.", "In HSE06 some of the charge is in a band at a charge of 0, so that state is left out.", "These further numbers aren't settled. A state at a charge of 0 isn't counted, since some of the charge is in a band. If it is counted, then by HSE06's own states, at 0 and −1, (0/−1) lies 0.13 eV above the valence-band top. The energy of so spread a hole depends on the cell. At its one k-point, the perfect crystal's highest filled level lies 0.14 eV below the valence-band top, and the hole gains up to 0.10 eV by exchange with itself.", "The remaining notes are on the crystal's structure and ground state.", "At its size, the gap in r²SCAN+rVV10 is typically 20 to 40% too narrow, by our tests, and can be under half the real one."]}, "run_times": {"this_property": ["Our DFT code, r²SCAN single point, 2 runs (8 atoms): 7 s (75 k-points) and 7 s (200 k-points) on 4 vCPUs.", "Our DFT code, r²SCAN single point with band energies, 3 runs (8 atoms): from 8 s (5×5×5 k-mesh, bands at 3 k-points) to 20 s (5×5×5 k-mesh, bands at 70 k-points) on 4 vCPUs, summing to 36 s.", "Our DFT code, HSE06 single point (8 atoms, 75 k-points): 20 s on 16 vCPUs (AMD EPYC).", "Our DFT code, r²SCAN DFPT Γ-point phonons, permittivity and Born charges with their ground state (8 atoms, 200 k-points, further k-points of its own for the field's response): 6 s on one H100 GPU.", "pydefect, finite-size charge corrections, 8 runs: 2 to 3 s each on 4 vCPUs (AMD EPYC), summing to 21 s.", "Its runs, timed or not, include those on the perfect crystal, and the semilocal search for the defect's structures."]}}